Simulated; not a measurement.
{"step": "ZrCpCl2* → ZrCpCl* + Cl*", "abbreviations": {"Cp": "cyclopentadienyl, C5H5"}, "face": "D0₂₃-ZrAl₃(110)", "about": "Part of a network of reactions for the thermal atomic layer deposition of ZrAl3 on itself. The slab was cut from the crystal at rev-vdW-DF2's lattice (a = 4.007, c = 17.296 Å), and is 8.6 Å thick, with its lowest 57% of atoms held and Al outermost. In rev-vdW-DF2 it had the lowest surface energy of 26 endings of 5 low-index faces that aren't polar, each in its smallest cell, at chemical potentials midway between those of the film's equilibria with its two neighbouring solids. In rev-vdW-DF2's tests of this slab with Cl, CO and an adatom, a finer k-mesh than the energies' moved an energy of adsorption by up to 0.03 eV (1.9%), a wider cell (where the site was the same) by 0.01 eV (0.7%), and more held layers by 0.05 eV (3.6%), where the percentages are of those energies' mean size. The film is taken to be this form of the crystal, though it may grow in another, or be amorphous.", "method": "Plane-wave PAW DFT in our DFT code. rev-vdW-DF2 made the structures and vibrations, from starts that learned potentials proposed, and r²SCAN+rVV10, optB88-vdW and RPBE are single points on those structures. optB88-vdW is close kin to rev-vdW-DF2, so their agreement shows little, and RPBE has no dispersion, so it binds large fragments too weakly. A star marks what is adsorbed. Each fragment is alone in its cell on a clean face, where a film that grows is crowded and rough. Energies are electronic, with no zero-point energy unless they say so. The slab is Al66Zr18, with its lowest 48 atoms held, in a cell of 1.47 nm² by 27.5 Å, with a dipole correction. Its k-mesh is 2×2 shifted for structures and 3×3 shifted for energies, which are extrapolated from a Gaussian smearing of 0.2 eV. Each energy had a search for lower electronic states. rev-vdW-DF2's also tested for a magnet, and the other methods have spin only where it found one. Wavenumbers are with the slab held still, so by the reduced mass the stretch of a bond to one of its atoms is too low, by up to about half where that atom is much the lighter. Reactants and products are each at their lowest found, and apart, from runs that aren't among those timed here. Atoms count as bonded within 1.22 times the sum of their covalent radii plus 0.1 Å, and hollows of different stacking aren't told apart.", "search": "The learned potential PET-MAD began 18 scans and 40 guesses with the bonds half made, and refined the lowest, which it also tried at 24 other places. Another learned potential climbed from 32 copies of the lowest tops. DFT tried 4 of the lowest paths, and a lower one may exist. Moves between sites and conformers are taken to be faster than the step. One calculator jumped between all these structures, which is the likely cause of any warning on its trajectory's energy.", "known_errors": ["Against 15 barriers of small molecules on Ru, Rh, Ir and NiAl, derived from measurements (three are those of functionals that match molecular beams, one of them RPBE), the mean absolute error was 0.41 eV (46% of the mean size) in rev-vdW-DF2, 0.50 (55%) in r²SCAN+rVV10, 0.35 (39%) in optB88-vdW and 0.16 (18%) in RPBE. On average rev-vdW-DF2 put the 7 from the gas 0.56 eV (77%) too low, the 5 splittings on the surface 0.29 eV (31%) too low and the 3 recombinations 0.28 eV (22%) too high. In rev-vdW-DF2, 29 differences between them of over 0.2 eV (0.87 on average) were 58% off, and 86% had the right sign. So rev-vdW-DF2 missed our pass mark (0.2 eV and 25%, with differences under 50% off and 85% right in sign). RPBE met it. Trends between faces are barely tested. No measured case had a halogen, a precursor or a large ligand, or was on Mo or a silicide.", "In all 26 whole reactions that were checked against tabulated enthalpies (of metal halides, carbonyls and RuO₄), all four methods put the way from the gaseous precursor to the film too far uphill, by a mean 1.6 to 1.9 eV a molecule (47% to 57% of the mean size). Their spread doesn't show this error, and how it's shared among the steps is unknown.", "A random 162 steps were searched again on PET-MAD alone, about three times as hard and from another seed. In rev-vdW-DF2 its top was over 0.1 eV lower (about 14% of a typical barrier) in 24, and that much higher in 11. Only 10 of the lower ones were converged saddles that lead to the products, and those were at most 0.5 eV lower.", "As a test of the program alone, VASP made r²SCAN+rVV10 single points on the same structures for 1099 steps of smaller fragments without spin. Its barriers differed from our DFT code's by a mean 0.004 eV (0.6% of their mean size), and by at most 0.03."], "outcome": "The top is a saddle that was converged on DFT's forces, with a negative curvature along its mode. DFT relaxations from its two sides gave the structures before and after it. Those could stop at 0.05 eV/Å, so either may be a shelf and no true minimum.", "top_above_the_reactants_eV": {"rev-vdW-DF2": 0.39, "r²SCAN+rVV10": 0.45, "optB88-vdW": 0.39, "RPBE": 0.36, "range": "0.09 eV, 23% of their mean size (0.06 eV without RPBE)"}, "reaction_energy_eV": {"rev-vdW-DF2": -0.2, "r²SCAN+rVV10": -0.21, "optB88-vdW": -0.17, "RPBE": -0.31, "range": "0.14 eV, 63% of their mean size (0.04 eV without RPBE)", "signs": "agree"}, "rates": {"about": "By transition-state theory, at kT/h over the highest in free energy of the top and the two sides, with no tunnelling, diffusion or count of equivalent paths. Where two fragments meet, a constant is per site, and is to be multiplied by both coverages. The adsorbate's atoms vibrate harmonically on a rigid slab, with imaginary modes and those under 50 cm⁻¹ raised to that, which understates the entropy of what is loosely bound.", "°C": [200, 300, 400], "forward": {"rev-vdW-DF2_zero_point_change_to_the_top_eV": -0.02, "rev-vdW-DF2_prefactor_over_the_top_at_300_°C_per_s": "5.4e+12", "log10_rate_constant_per_s": {"rev-vdW-DF2": [8.8, 9.5, 10.0], "r²SCAN+rVV10": [8.1, 8.9, 9.5], "optB88-vdW": [8.7, 9.4, 9.9], "RPBE": [9.1, 9.8, 10.2], "range": [1.0, 0.9, 0.7], "range_without_RPBE": [0.7, 0.6, 0.5]}}, "backward": {"rev-vdW-DF2_zero_point_change_to_the_top_eV": -0.01, "rev-vdW-DF2_prefactor_over_the_top_at_300_°C_per_s": "3.8e+12", "log10_rate_constant_per_s": {"rev-vdW-DF2": [6.4, 7.5, 8.2], "r²SCAN+rVV10": [5.6, 6.8, 7.7], "optB88-vdW": [6.6, 7.6, 8.4], "RPBE": [5.5, 6.7, 7.6], "range": [1.1, 0.9, 0.8], "range_without_RPBE": [1.0, 0.8, 0.7]}}}, "in_rev-vdW-DF2": {"apart": {"ZrCpCl2*": "Zr to 5 Al; Cl to 1 Al (×2)", "ZrCpCl*": "Zr to 5 Al; Cl to 1 Al", "Cl*": "Cl to 2 Al"}, "along_the_path": {"before": {"eV_against_the_top_on_the_structures_mesh": -0.39, "parting_Zr1–Cl12_Å": 2.65, "bonded": "Zr to 5 Al; Cl to 1 Al (×2)"}, "top": {"eV_against_the_top_on_the_structures_mesh": 0.0, "parting_Zr1–Cl12_Å": 3.45, "bonded": "Zr to 5 Al; Cl to 2 Al; Cl to 1 Al"}, "after": {"eV_against_the_top_on_the_structures_mesh": -0.19, "parting_Zr1–Cl12_Å": 4.71, "bonded": "Zr to 5 Al; Cl to 1 Al (×2)"}}, "at_the_top": {"bonds_to_the_slab_Å": {"Zr1–Al(s)": [2.86, 2.87, 3.04, 3.07, 3.11], "Cl12–Al(s)": [2.39, 2.66], "Cl13–Al(s)": [2.35]}, "own_bonds_Å": {"Zr1–C2": 2.49, "Zr1–C4": 2.51, "C2–C4": 1.42, "Zr1–C6": 2.54, "C4–C6": 1.42, "Zr1–C8": 2.54, "C6–C8": 1.42, "Zr1–C10": 2.5, "C2–C10": 1.43, "C8–C10": 1.42, "Zr1–Cl13": 2.59}, "bader_charge_e": -0.76, "bader_charges_e": {"Zr1": 1.38, "C2": -0.14, "C4": -0.14, "C6": -0.19, "C8": -0.15, "C10": -0.15, "Cl12": -0.85, "Cl13": -0.8}, "work_function_eV": {"clean": 4.21, "with_it": 4.1}, "largest_move_of_a_slab_atom_Å": 0.27, "wavenumbers_cm-1": "79i 44 59 64 68 79 94 128 134 185 195 252 289 301 311 588 595 772 790 796 822 826 871 885 996 1003 1049 1053 1113 1244 1351 1356 1415 1421 3095 3133 3140 3146 3156", "structure_Å": "Zr1 0.00 0.00 1.47; C2 -0.13 -0.36 3.93; H3 0.09 0.49 4.56; C4 0.81 -1.31 3.45; H5 1.88 -1.32 3.66; C6 0.11 -2.25 2.64; H7 0.53 -3.16 2.23; C8 -1.26 -1.87 2.62; H9 -2.06 -2.40 2.10; C10 -1.41 -0.71 3.41; H11 -2.35 -0.18 3.60; Cl12 3.39 0.56 1.84; Cl13 0.03 2.42 2.39; Al(s) 0.05 0.17 -1.40; Al(s) -2.46 0.58 0.13; Al(s) -0.45 2.68 0.10; Al(s) 0.66 -2.41 -0.30; Al(s) 2.61 -0.46 -0.17; Al(s) 4.63 1.64 -0.25"}}, "run_times": ["a search for a fragment's poses with the learned potential PET-MAD (97 atoms): 526 s on 16 vCPUs (Intel Xeon).", "a search for a step's saddles with the learned potential PET-MAD (97 atoms): 1,086 s on 16 vCPUs (Intel Xeon).", "rev-vdW-DF2 search for a saddle and its ends in our DFT code, with the learned potential PET-MAD choosing the steps, 2 runs (97 atoms): 689 to 744 s each on 16 vCPUs (AMD EPYC, Intel Xeon).", "rev-vdW-DF2 relaxation of a slab in our DFT code (84 atoms): 34 s on 16 vCPUs (Intel Xeon).", "rev-vdW-DF2 single point on a slab in our DFT code, with a search for lower electronic states, 3 runs (84 to 97 atoms): 20 to 553 s each on 16 vCPUs (AMD EPYC, Intel Xeon).", "r²SCAN+rVV10 single point on a slab in our DFT code, with a search for lower electronic states, 2 runs (84 to 97 atoms): 112 s each on 16 vCPUs (AMD EPYC).", "optB88-vdW single point on a slab in our DFT code, with a search for lower electronic states, 2 runs (84 to 97 atoms): 71 to 182 s each on 16 vCPUs (AMD EPYC, Intel Xeon).", "RPBE single point on a slab in our DFT code, with a search for lower electronic states, 2 runs (84 to 97 atoms): 30 to 40 s each on 16 vCPUs (AMD EPYC).", "searches for saddles and their ends with a learned potential, and not DFT (97 atoms): 35 s on one shared H100.", "rev-vdW-DF2 force constants of an adsorbate by finite differences in our DFT code, 3 runs (97 atoms): 332 to 454 s each on 16 vCPUs (AMD EPYC)."]}